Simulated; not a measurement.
{"step": "SiCl2N(CH3)2* → N(CH3)2* + SiCl2*", "face": "NiSi₂(111)", "about": "Part of a network of reactions for the thermal atomic layer deposition of NiSi2 on itself. The slab was cut from the crystal at rev-vdW-DF2's lattice (a = 5.437 Å), and is 10.9 Å thick, with its lowest 50% of atoms held and Si outermost. In rev-vdW-DF2 it had the lowest surface energy of 18 endings of 9 low-index faces that aren't polar, each in its smallest cell, at chemical potentials midway between those of the film's equilibria with its two neighbouring solids. In rev-vdW-DF2's tests of this slab with Cl, CO and an adatom, a finer k-mesh than the energies' moved an energy of adsorption by up to 0.02 eV (2.5%), a wider cell (where the site was the same) by 0.009 eV (1.1%), and more held layers by 0.01 eV (1.2%), where the percentages are of those energies' mean size.", "method": "Plane-wave PAW DFT in our DFT code. rev-vdW-DF2 made the structures and vibrations, from starts that learned potentials proposed, and r²SCAN+rVV10, optB88-vdW and RPBE are single points on those structures. optB88-vdW is close kin to rev-vdW-DF2, so their agreement shows little, and RPBE has no dispersion, so it binds large fragments too weakly. A star marks what is adsorbed. Each fragment is alone in its cell on a clean face, where a film that grows is crowded and rough. Energies are electronic, with no zero-point energy unless they say so. The slab is Ni36Si72, with its lowest 54 atoms held, in a cell of 1.15 nm² by 27.5 Å, with a dipole correction. Its k-mesh is 2×2 shifted for structures and 3×3 shifted for energies, which are extrapolated from a Gaussian smearing of 0.2 eV. Each energy had a search for lower electronic states. rev-vdW-DF2's also tested for a magnet, and the other methods have spin only where it found one. Wavenumbers are with the slab held still, so by the reduced mass the stretch of a bond to one of its atoms is too low, by up to about half where that atom is much the lighter. Reactants and products are each at their lowest found, and apart, from runs that aren't among those timed here. Atoms count as bonded within 1.22 times the sum of their covalent radii plus 0.1 Å, and hollows of different stacking aren't told apart.", "search": "The learned potential PET-MAD began 18 scans and 40 guesses with the bonds half made, and refined the lowest, which it also tried at 24 other places. Another learned potential climbed from 32 copies of the lowest tops. DFT tried 1 of the lowest paths, and a lower one may exist. Moves between sites and conformers are taken to be faster than the step. One calculator jumped between all these structures, which is the likely cause of any warning on its trajectory's energy.", "known_errors": ["Against 15 barriers of small molecules on Ru, Rh, Ir and NiAl, derived from measurements (three are those of functionals that match molecular beams, one of them RPBE), the mean absolute error was 0.41 eV (46% of the mean size) in rev-vdW-DF2, 0.50 (55%) in r²SCAN+rVV10, 0.35 (39%) in optB88-vdW and 0.16 (18%) in RPBE. On average rev-vdW-DF2 put the 7 from the gas 0.56 eV (77%) too low, the 5 splittings on the surface 0.29 eV (31%) too low and the 3 recombinations 0.28 eV (22%) too high. In rev-vdW-DF2, 29 differences between them of over 0.2 eV (0.87 on average) were 58% off, and 86% had the right sign. So rev-vdW-DF2 missed our pass mark (0.2 eV and 25%, with differences under 50% off and 85% right in sign). RPBE met it. Trends between faces are barely tested. No measured case had a halogen, a precursor or a large ligand, or was on Mo or a silicide.", "A random 162 steps were searched again on PET-MAD alone, about three times as hard and from another seed. In rev-vdW-DF2 its top was over 0.1 eV lower (about 14% of a typical barrier) in 24, and that much higher in 11. Only 10 of the lower ones were converged saddles that lead to the products, and those were at most 0.5 eV lower.", "As a test of the program alone, VASP made r²SCAN+rVV10 single points on the same structures for 1099 steps of smaller fragments without spin. Its barriers differed from our DFT code's by a mean 0.004 eV (0.6% of their mean size), and by at most 0.03."], "outcome": "The top is a saddle that was converged on DFT's forces, with a negative curvature along its mode. DFT relaxations from its two sides gave the structures before and after it. Those could stop at 0.05 eV/Å, so either may be a shelf and no true minimum.", "top_above_the_reactants_eV": {"rev-vdW-DF2": 0.46, "r²SCAN+rVV10": 0.51, "optB88-vdW": 0.54, "RPBE": 0.8, "range": "0.34 eV, 59% of their mean size (0.08 eV without RPBE)"}, "reaction_energy_eV": {"rev-vdW-DF2": 0.14, "r²SCAN+rVV10": 0.23, "optB88-vdW": 0.18, "RPBE": 0.15, "range": "0.09 eV, 51% of their mean size (0.09 eV without RPBE)", "signs": "agree"}, "rates": {"about": "By transition-state theory, at kT/h over the highest in free energy of the top and the two sides, with no tunnelling, diffusion or count of equivalent paths. Where two fragments meet, a constant is per site, and is to be multiplied by both coverages. The adsorbate's atoms vibrate harmonically on a rigid slab, with imaginary modes and those under 50 cm⁻¹ raised to that, which understates the entropy of what is loosely bound.", "°C": [200, 300, 400], "forward": {"rev-vdW-DF2_zero_point_change_to_the_top_eV": -0.02, "rev-vdW-DF2_prefactor_over_the_top_at_300_°C_per_s": "3.5e+11", "log10_rate_constant_per_s": {"rev-vdW-DF2": [6.9, 7.7, 8.3], "r²SCAN+rVV10": [6.3, 7.2, 7.8], "optB88-vdW": [6.0, 7.0, 7.6], "RPBE": [3.3, 4.7, 5.7], "range": [3.6, 3.0, 2.6], "range_without_RPBE": [0.9, 0.7, 0.7]}}, "backward": {"rev-vdW-DF2_zero_point_change_to_the_top_eV": 0.02, "rev-vdW-DF2_prefactor_over_the_top_at_300_°C_per_s": "1.9e+11", "log10_rate_constant_per_s": {"rev-vdW-DF2": [7.7, 8.3, 8.7], "r²SCAN+rVV10": [8.1, 8.6, 9.0], "optB88-vdW": [7.3, 7.9, 8.4], "RPBE": [4.2, 5.4, 6.2], "range": [3.9, 3.2, 2.8], "range_without_RPBE": [0.8, 0.7, 0.6]}}}, "in_rev-vdW-DF2": {"apart": {"SiCl2N(CH3)2*": "Si to 1 Si", "N(CH3)2*": "N to 1 Si", "SiCl2*": "Si to 2 Si"}, "along_the_path": {"before": {"eV_against_the_top_on_the_structures_mesh": -0.45, "parting_N5–Si10_Å": 1.93, "bonded": "N to 1 Si; Si to 1 Si"}, "top": {"eV_against_the_top_on_the_structures_mesh": 0.0, "parting_N5–Si10_Å": 2.74, "bonded": "N to 1 Si; Si to 1 Ni and 1 Si"}, "after": {"eV_against_the_top_on_the_structures_mesh": -0.06, "parting_N5–Si10_Å": 3.3, "bonded": "N to 1 Si; Si to 1 Ni and 1 Si"}}, "at_the_top": {"bonds_to_the_slab_Å": {"N5–Si(s)": [1.78], "Si10–Si(s)": [2.31], "Si10–Ni(s)": [2.33]}, "own_bonds_Å": {"C1–N5": 1.46, "N5–C6": 1.46, "Si10–Cl11": 2.08, "Si10–Cl12": 2.1}, "bader_charge_e": -0.64, "bader_charges_e": {"C1": 0.32, "N5": -1.39, "C6": 0.32, "Si10": 1.48, "Cl11": -0.73, "Cl12": -0.73}, "work_function_eV": {"clean": 4.74, "with_it": 4.58}, "d_band_centre_of_the_bonded_atoms_when_clean_eV": -2.67, "largest_move_of_a_slab_atom_Å": 0.21, "wavenumbers_cm-1": "70i 48 70 93 117 121 147 177 198 210 243 271 276 304 328 476 514 527 920 1033 1064 1111 1130 1224 1384 1407 1413 1427 1430 1448 2873 2880 2951 2963 2988 3023", "structure_Å": "C1 0.00 0.00 2.50; H2 -0.36 0.02 3.54; H3 -0.53 0.78 1.94; H4 1.08 0.25 2.50; N5 -0.25 -1.32 1.93; C6 0.40 -2.37 2.71; H7 0.13 -3.36 2.32; H8 0.06 -2.31 3.76; H9 1.50 -2.26 2.69; Si10 -2.97 -1.08 1.64; Cl11 -3.40 0.40 3.04; Cl12 -2.84 -2.83 2.79; Si(s) -0.44 -1.51 0.16; Ni(s) -2.39 -0.46 -0.53; Si(s) -4.56 -1.58 0.04"}}, "run_times": ["a search for a fragment's poses with the learned potential PET-MAD (120 atoms): 1,051 s on 16 vCPUs (AMD EPYC).", "a search for a step's saddles with the learned potential PET-MAD (120 atoms): 2,434 s on 16 vCPUs (AMD EPYC).", "rev-vdW-DF2 search for a saddle and its ends in our DFT code, with the learned potential PET-MAD choosing the steps (120 atoms): 1,299 s on 16 vCPUs (Intel Xeon).", "rev-vdW-DF2 relaxation of a slab in our DFT code (108 atoms): 33 s on 16 vCPUs (AMD EPYC).", "rev-vdW-DF2 single point on a slab in our DFT code, with a search for lower electronic states, 3 runs (108 to 120 atoms): 26 to 674 s each on 16 vCPUs (AMD EPYC, Intel Xeon).", "r²SCAN+rVV10 single point on a slab in our DFT code, with a search for lower electronic states, 2 runs (108 to 120 atoms): 128 to 175 s each on 16 vCPUs (AMD EPYC).", "optB88-vdW single point on a slab in our DFT code, with a search for lower electronic states, 2 runs (108 to 120 atoms): 47 to 98 s each on 16 vCPUs (AMD EPYC).", "RPBE single point on a slab in our DFT code, with a search for lower electronic states, 2 runs (108 to 120 atoms): 45 to 46 s each on 16 vCPUs (AMD EPYC).", "searches for saddles and their ends with a learned potential, and not DFT (120 atoms): 31 s on one shared H100.", "rev-vdW-DF2 force constants of an adsorbate by finite differences in our DFT code, 2 runs (120 atoms): 568 to 1,397 s each on 16 vCPUs (AMD EPYC, Intel Xeon)."]}